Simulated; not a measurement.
{"formula": "Ba2TiMoO6", "space_group": "I4/mmm", "property": "electric field gradients and quadrupole couplings", "method": {"name": "r²SCAN+U (U = 1.4 eV on Ti and 2.7 eV on Mo)", "program": "dft", "known_error": "In our tests on 74 crystals, none a known magnet or with a U, 83 quadrupole couplings lay typically 10% from the measured ones, but small ones can be far off, and in four salts with nearly degenerate d orbitals Fe's Mössbauer splittings were mostly 1.6 to 3 times too large."}, "notes": ["The gradients are for atoms at rest. Vzz is the tensor's principal value of largest size. A coupling is the size of eQVzz/h, for the isotope's tabulated quadrupole moment Q (Stone, IAEA, INDC(NDS)-0833, 2021). A site's number counts its element's sites in the structure's order.", "The gradients are those of the magnetic state, whose order, uneven filling of the orbitals or slight distortion can give a site a gradient or an asymmetry that the structure's symmetry forbids. Where it makes a site's atoms differ, the largest is given. An NQR line leaves out the hyperfine field of that order, which would split it.", "The remaining notes are on the crystal's structure and ground state.", "The gap in r²SCAN+U may be too narrow, but a U on Mo or W can also open a gap in a crystal that is really a metal.", "r²SCAN+U can choose the wrong magnetic order, or give one to a crystal that really has none.", "With a U, an order of the d orbitals can distort a crystal far more than it really does."], "caution": "Some of these results are doubtful; see the notes after them.", "structure": {"cell": {"a": 5.681, "c": 8.179}, "sites": [["Ba", "4d", 0, 0.5, 0.25], ["Ti", "2a", 0, 0, 0], ["Mo", "2b", 0, 0, 0.5], ["O", "4e", 0, 0, 0.241], ["O", "8h", 0.2487, 0.2487, 0]], "relaxed_in": "r²SCAN+U (U = 1.4 eV on Ti and 2.7 eV on Mo)", "starting_structure": "a calculated one from the Open Quantum Materials Database"}, "values": {"sites": {"Ba": {"Vzz_1e21_V_per_m2": 1.96, "asymmetry": 0.0, "isotope": "137Ba", "quadrupole_coupling_size_MHz": 11.2, "highest_NQR_line_MHz": 5.58}, "Ti": {"Vzz_1e21_V_per_m2": -2.56, "asymmetry": 0.0, "Vzz_axis": "along c (towards a neighbouring O)", "isotope": "49Ti", "quadrupole_coupling_size_MHz": 15.3, "highest_NQR_line_MHz": 3.28}, "Mo": {"Vzz_1e21_V_per_m2": -9.19, "asymmetry": 0.0, "isotope": "95Mo", "quadrupole_coupling_size_MHz": 4.89, "highest_NQR_line_MHz": 1.47}, "O1": {"Vzz_1e21_V_per_m2": 4.83, "asymmetry": 0.0, "isotope": "17O", "quadrupole_coupling_size_MHz": 2.99, "highest_NQR_line_MHz": 0.897}, "O2": {"Vzz_1e21_V_per_m2": 3.84, "asymmetry": 0.95, "isotope": "17O", "quadrupole_coupling_size_MHz": 2.38, "highest_NQR_line_MHz": 0.635}}}, "ground_state": {"method": "r²SCAN+U", "program": "dft", "energy_above_hull_meV_per_atom": 6, "magnetic_order": "antiferromagnetic"}, "notes_on_the_results": {"notes": ["Where the asymmetry is near 1, Vzz's sign and axis say little.", "The remaining notes are on the crystal's structure and ground state.", "The crystal's relaxation began in space group Fm-3m with 10 atoms in the primitive cell, and didn't keep that symmetry.", "The electrons with a U may settle in several states, and this is the lowest that a search found in this cell."]}, "run_times": {"this_property": ["r²SCAN+U single point with electric field gradients (20 atoms, 150 k-points, spin-polarised): 20 s on 16 vCPUs (AMD EPYC)."]}}